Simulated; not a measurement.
{"formula": "C12H14ClNO2S", "space_group": "P-1", "property": "Bader charges", "method": {"name": "r²SCAN+rVV10, with Bader's analysis of the density", "program": "our DFT code", "known_error": "In our tests on over 100 crystals, our DFT code's and VASP's mean charges of an element differed by 0.01 e in the median, and by about 0.3 e at most, in perchlorates, where our DFT code's match a calculation with all the electrons."}, "notes": ["Sites are numbered by element in the order of the structure's list, and are given only where an element's atoms differ by 0.05 e or more.", "A Bader charge is not an oxidation state: in a salt it's usually smaller, and in an alloy it also counts how the atoms share the space.", "Our own script averages the atoms' charges, and gives any maximum of the density on a bond between two like atoms of a non-metal or metalloid to those atoms.", "The remaining notes are on the crystal's structure and ground state.", "In a crystal of molecules, the gap in r²SCAN+rVV10 was typically 35 to 45% narrower than by G₀W₀ in our tests."], "structure": {"cell": {"a": 7.757, "b": 9.328, "c": 9.834, "alpha": 69.26, "beta": 75.26, "gamma": 69.88}, "sites": [["C", "2i", 0.0428, 0.0876, 0.1965], ["C", "2i", 0.0476, 0.2019, 0.3805], ["C", "2i", 0.1261, 0.641, 0.176], ["C", "2i", 0.138, 0.7946, 0.5649], ["C", "2i", 0.1434, 0.9037, 0.7488], ["C", "2i", 0.1373, 0.1416, 0.2614], ["C", "2i", 0.1447, 0.3449, 0.642], ["C", "2i", 0.1524, 0.2635, 0.4436], ["C", "2i", 0.2028, 0.5599, 0.0569], ["C", "2i", 0.2356, 0.8462, 0.6298], ["C", "2i", 0.3993, 0.4072, 0.7505], ["C", "2i", 0.4493, 0.2566, 0.877], ["H", "2i", 0.1102, 0.0415, 0.1036], ["H", "2i", 0.1076, 0.6049, 0.9767], ["H", "2i", 0.11, 0.7695, 0.1351], ["H", "2i", 0.2061, 0.7492, 0.4718], ["H", "2i", 0.2083, 0.588, 0.2655], ["H", "2i", 0.2262, 0.4312, 0.1043], ["H", "2i", 0.2823, 0.1372, 0.2214], ["H", "2i", 0.2755, 0.4954, 0.7822], ["H", "2i", 0.3347, 0.5838, -0.0011], ["H", "2i", 0.3334, 0.2042, 0.923], ["H", "2i", 0.381, 0.8397, 0.5907], ["H", "2i", 0.4303, 0.8324, 0.1593], ["H", "2i", 0.4831, 0.2836, 0.9648], ["H", "2i", 0.4886, 0.5355, 0.2935], ["O", "2i", 0.0584, 0.3806, 0.7653], ["O", "2i", 0.3062, 0.2814, 0.3804], ["N", "2i", 0.0622, 0.2992, 0.5723], ["S", "2i", 0.3691, 0.3677, 0.5907], ["Cl", "2i", 0.2658, 0.9645, 0.8336]], "relaxed_in": "r²SCAN+rVV10", "starting_structure": "a measured one from the Crystallography Open Database"}, "values": {"mean_charges_e": {"C": 0.25, "H": 0.05, "O": -1.18, "N": -1.32, "S": 0.2, "Cl": -0.26}, "charges_of_unlike_sites_e": {"C1": 0.0, "C2": -0.01, "C3": 0.42, "C4": -0.02, "C5": 0.02, "C6": -0.03, "C7": 1.24, "C8": 1.46, "C9": -0.01, "C10": 0.02, "C11": -0.1, "C12": 0.0, "H1": 0.07, "H2": 0.03, "H3": 0.04, "H4": 0.09, "H5": 0.07, "H6": 0.04, "H7": 0.09, "H8": 0.07, "H9": 0.02, "H10": 0.02, "H11": 0.13, "H12": 0.01, "H13": 0.02, "H14": 0.06, "O1": -1.15, "O2": -1.21}, "mean_basin_volumes_Å3": {"C": 9.4, "H": 6.6, "O": 15.1, "N": 14.7, "S": 23.3, "Cl": 29.7}}, "ground_state": {"method": "r²SCAN+rVV10", "program": "our DFT code", "energy_above_hull_meV_per_atom": 219, "magnetic_order": "none"}, "run_times": {"this_property": ["Our DFT code, r²SCAN+rVV10 single point with Bader charges (62 atoms, 60 k-points): 37 s on 16 vCPUs (Intel Xeon)."]}}